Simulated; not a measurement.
{"formula": "Cr3Rh2Ir3", "space_group": "Immm", "property": "optical response and colour of a metal", "method": {"name": "r²SCAN", "program": "dft", "known_error": "In our tests on 21 metals, its reflectance near 633 nm missed the measured one by 4 percentage points in the median, but by 19 to 28 in copper, TiN and AuAl₂, and in an earlier test by 38 in VN."}, "notes": ["The spectrum is that of independent particles, without local fields or spin–orbit coupling. The free electrons' damping isn't calculated, but taken as 0.1 eV. The transitions between bands are smeared by 0.1 eV, and their lifetimes, which would smooth peaks and dips, are left out.", "A reflectance is a flat surface's at normal incidence, and the colour is that of its mirror reflection in daylight. They and ε are means over polarisations. The film is free-standing and has that mean ε, and the sunlight is AM1.5G. The sphere is far smaller than the wavelength, and a value for a range is a mean over photon energy. The dip is the lowest clear local minimum from 390 to 750 nm, and its place is only rough.", "These are the figures of the magnetic order that is given, and can change much with that order. The plasma energy and colour can be far off if the moments are false.", "The lowest plasmon is taken as the first energy at which ε₁ rises through zero with an ε₂ under 2, or under 5 if that zero is sharp.", "The remaining notes are on the crystal's structure and ground state.", "r²SCAN puts the magnetic metals Cr, Fe and Co too low in energy beside many of their compounds, so one that has been made can seem unstable, most of all where that element is among its competing phases.", "r²SCAN can give a metal moments that are too large, or that the real one lacks, and can choose the wrong order.", "r²SCAN's large moments on Cr made several metals' volumes over 5% too large in our tests."], "caution": "The crystal's structure or ground state is in some doubt; see the notes after the results.", "values": {"unscreened_plasma_energy_of_free_electrons_eV": 4.47, "least_unscreened_plasma_energy_over_polarisations_eV": 3.59, "polarisation_of_plasmon_and_onset": "along a", "lowest_plasmon_eV": null, "interband_onset_eV": null, "reflectance_percent": {"450 nm": 65, "550 nm": 62, "633 nm": 64, "650 nm": 64}, "permittivity_at_633_nm": {"ε1": -3.5, "ε2": 37}, "dip_in_reflectance": {"wavelength_nm": 520, "reflectance_percent": 62}, "interband_ε2": {"0.5 eV": 130, "0.75 eV": 87, "1 eV": 64, "1.25 eV": 50, "1.5 eV": 41, "2 eV": 36, "3 eV": 30, "5 eV": 6.8}, "plasmonic_quality_−ε1/ε2_at_633_nm": 0.09, "colour_CIELAB": {"L*": 83, "a*": 2, "b*": -2, "C*": 2}, "sunlight_absorbed_by_an_opaque_piece_percent": 32, "daylight_through_a_10_nm_film_percent": 11, "width_of_hyperbolic_range_eV": 0.0, "absorption_of_a_small_sphere_in_water_um2_per_um3": {"400 to 700 nm": 7.7, "700 to 1350 nm": 3.0}, "mean_interband_ε2_from_800_to_2500_nm": 70}, "structure": {"cell": {"a": 3.748, "b": 3.8, "c": 15.337}, "sites": [["Cr", "2a", 0, 0, 0], ["Cr", "4j", 0.5, 0, 0.3775], ["Rh", "4i", 0, 0, 0.2514], ["Ir", "2c", 0.5, 0.5, 0], ["Ir", "4j", 0.5, 0, 0.1264]], "relaxed_in": "r²SCAN", "starting_structure": "a calculated one from the Alexandria database"}, "ground_state": {"method": "r²SCAN", "program": "dft", "energy_above_hull_meV_per_atom": 16, "magnetic_order": "ferrimagnetic", "kind_of_order_is_decided_in_this_method": false}, "notes_on_the_results": {"notes": ["The free electrons' plasma energy is 4.47 eV (4.9 along a, 4.8 along b and 3.6 along c). The plasmon is given for light polarised along a, where the crystal conducts best. That polarisation's ε₁ first rises through zero at 11.03 eV, but with an ε₂ of 2.4 that is too damped to count as a plasmon. With such a loss a zero counts only if its width is under a fifth of its energy, and this one's width is more than that energy. That polarisation has no plasmon up to 24 eV.", "For light polarised along a, the ε₂ of the transitions between bands is already over 1 at 0.3 eV, the lowest energy that is looked at, so no onset is given.", "At 633 nm, depending on the polarisation, it reflects 61% along a, 63% along b and 68% along c, a contrast of 7 points.", "The absorption of a small sphere of it in water has no strong, clear peak between 0.5 and 5 eV, but rises to 61 μm² per μm³ by 5 eV. The sphere's plasmon needs ε₁ near −3.5 and a small ε₂.", "From 1.44 eV to 1.76 eV, ε₁ is negative for one polarisation and positive for another, and that is the widest of several such stretches. But to count as hyperbolic it has to be larger in size than ε₂ in both, and no such range is 0.05 eV wide. Within that stretch it comes nearest at 1.60 eV, where ε is −6.3 + 37i along a, −4.1 + 38i along b and 4.1 + 48i along c.", "The remaining notes are on the crystal's structure and ground state.", "The magnetic order is undecided, since the lowest states are too close to rank with confidence."]}, "run_times": {"this_property": ["r²SCAN single point with independent-particle optics (8 atoms, 800 k-points, 400-point k-mesh for the optics, 142 bands, k·p interpolation between the k-points, spin-polarised): 74 s on 16 vCPUs (AMD EPYC)."]}}